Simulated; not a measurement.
{"material": "amorphous Zn₆₃In₂₄Ga₁₃ oxide", "nominal_atomic_percent": {"Ga": 5.95, "In": 10.98, "O": 54.23, "Zn": 28.83}, "how_its_cells_were_made": "The learned potential PET-MAD-S 1.6 cooled 6 melts of about 98 atoms (starting temperature 2700 to 3500 K) at 59 to 76 K/ps, with its pressure corrected to DFT's, to 45% of their starting temperature, and then to 300 K in a few ps. VASP, in r²SCAN+rVV10 without spin, then relaxed each glass's atoms and volume at 0 K. Springs kept the hot anions from pairing. So fast a quench leaves more disorder than a real glass has, and the composition may really crystallise or unmix.", "cell": "Number 1 of 6. One cell's values scatter about the glass's.", "atoms_in_the_cell": {"Ga": 6, "In": 10, "O": 52, "Zn": 28}, "structure": {"method": "A learned potential's quench, last relaxed in r²SCAN+rVV10 by our DFT code.", "cubic_cell_side_angstrom": 10.654, "positions_angstrom": {"Ga": [[1.8, 2.4, 2.12], [9.1, 3.16, 5.97], [2.21, 0.75, 10.06], [5.15, 0.9, 8.8], [8.95, 9.56, 1.17], [3.91, 10.0, 1.78]], "In": [[4.68, 9.2, 4.77], [5.38, 5.76, 9.43], [10.59, 2.93, 9.67], [10.47, 4.87, 3.2], [7.94, 4.43, 0.96], [4.66, 2.72, 0.94], [8.57, 6.04, 6.4], [8.2, 0.4, 8.78], [0.94, 8.23, 2.7], [0.3, 9.17, 9.49]], "O": [[4.66, 5.1, 4.73], [3.57, 2.64, 2.87], [3.27, 1.33, 8.56], [7.21, 4.8, 9.7], [0.07, 9.33, 1.16], [6.51, 7.39, 10.19], [2.3, 4.64, 5.9], [10.16, 7.25, 9.43], [1.77, 6.93, 0.96], [5.22, 10.6, 2.99], [7.64, 8.61, 2.06], [8.77, 3.83, 2.81], [4.53, 8.62, 0.75], [9.95, 2.67, 7.5], [6.68, 1.46, 7.67], [7.63, 6.94, 4.78], [6.88, 5.88, 2.12], [0.83, 1.5, 3.28], [6.42, 0.19, 10.12], [1.63, 3.8, 8.65], [5.23, 2.64, 9.57], [3.66, 0.84, 0.73], [4.09, 4.66, 0.25], [0.39, 0.71, 9.2], [3.7, 6.95, 8.8], [2.67, 9.47, 3.05], [0.07, 9.64, 4.29], [10.05, 4.61, 5.28], [3.62, 0.24, 5.32], [8.78, 9.47, 9.98], [2.27, 9.54, 10.01], [10.03, 6.69, 2.27], [6.71, 9.87, 5.14], [1.49, 9.4, 7.38], [4.97, 7.62, 3.4], [7.62, 4.14, 6.64], [8.62, 1.75, 4.89], [3.72, 7.7, 5.99], [1.55, 2.28, 0.34], [8.45, 0.45, 2.18], [5.97, 2.44, 4.86], [1.54, 6.64, 3.99], [8.51, 2.16, 9.92], [1.29, 1.44, 6.04], [10.0, 4.47, 0.35], [4.77, 4.57, 7.69], [9.08, 10.13, 7.08], [7.49, 7.37, 7.57], [6.58, 2.78, 1.69], [4.88, 9.79, 8.14], [10.32, 7.13, 6.46], [1.68, 4.25, 2.57]], "Zn": [[3.39, 6.83, 4.15], [4.52, 1.46, 4.07], [5.7, 3.96, 6.07], [3.67, 5.91, 6.83], [7.43, 1.35, 0.73], [8.34, 7.05, 3.01], [3.06, 4.13, 4.14], [3.01, 7.8, 10.44], [10.64, 6.28, 0.31], [7.05, 10.07, 3.19], [7.11, 3.2, 8.67], [2.64, 0.39, 7.01], [3.31, 8.62, 7.75], [0.09, 8.93, 6.08], [7.0, 1.02, 5.83], [10.6, 0.76, 7.23], [3.48, 3.44, 8.84], [8.26, 7.48, 9.35], [5.98, 7.52, 1.5], [7.67, 8.77, 6.36], [5.64, 9.03, 9.76], [1.78, 0.18, 4.36], [2.58, 5.26, 1.15], [7.36, 2.81, 3.53], [6.1, 6.05, 3.94], [0.95, 5.99, 5.78], [1.32, 3.22, 6.86], [9.8, 0.69, 3.66]]}}, "density": {"method": "The volume that VASP's r²SCAN+rVV10 gave after the learned potential's quench.", "known_error": "It was 4% from the measured density (root mean square) in 45 oxide glasses and dense films.", "g_per_cm3": 5.81}, "thermal_conductivity": {"method": "Calculated by the harmonic theory of Allen and Feldman, in r²SCAN+rVV10 without spin, by our plane-wave PAW DFT code. That relaxed the cell's atoms again at its volume, to 0.003 eV/Å, and found its force constants by perturbation theory, at 500 eV and Γ. They were interpolated to 4×4×4 wavevectors, with the long-ranged forces of the Born charges. A mode's diffusivity sums its couplings to the others by the heat flux, and we gave that sum's delta function a Gaussian's standard deviation of 0.97 meV, which is four spacings of the lower half of the modes. The modes have Bose–Einstein statistics, and the structure is frozen at every temperature. Anharmonicity, the long free paths of sound waves, any electrons' heat and a film's interfaces are left out.", "known_error": "It usually reads low, and it failed its check on films. For about 55 bulk oxide glasses at room temperature, it gave a median 0.8 of the measured value, and 0.65 to 1.1 for eight in ten. About a quarter of those were measured as diffusivities, which we multiplied by our own heat capacities. For 19 oxide and nitride films the median was 0.8 too, but that range was 0.5 to 1.6, and it predicted the changes between one laboratory's films no better than assuming none. In–Zn and In–Ga–Zn oxides read 0.45 to 0.75, and no oxide of Hf or Zr could be checked. Other temperatures are nearly unchecked, and the cold values can be much lower still, as Si₃N₄'s was at 100 K.", "at_300_k_w_per_m_k": 0.755, "along_x_y_and_z_at_300_k_w_per_m_k": [0.768, 0.758, 0.74], "by_temperature_w_per_m_k": {"100 K": 0.462, "150 K": 0.585, "200 K": 0.665, "250 K": 0.719, "300 K": 0.755, "400 K": 0.799, "500 K": 0.822, "600 K": 0.836}}, "dielectric_response": {"method": "Perturbation theory in r²SCAN+rVV10 by our DFT code, on a shifted 2×2×2 mesh, with the ions' part from the harmonic modes at Γ. One soft mode can dominate that part in a cell.", "known_error": "These weren't themselves checked against measurements. In 356 oxide cells both constants were a median 2% above those of a method in VASP, whose static constant erred by about 25% against measured oxides. That one was 1.6 to 1.8 times too high for five of nine films with much La or Zr, and only 0.4 to 0.6 of the four highest measured constants, those of Nb₂O₅, SrTa₂O₆, LaLuO₃ and a bismuth borate.", "electronic_dielectric_constant": 4.28, "static_dielectric_constant": 18.2, "mean_born_charges_e": {"Ga": 2.85, "In": 3.2, "O": -2.07, "Zn": 2.08}}, "run_times": ["r²SCAN+rVV10 relaxation, perturbation theory with a field and Allen–Feldman sums in our DFT code (96 atoms): 589 s on 16 vCPUs (AMD EPYC)."]}